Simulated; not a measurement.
{"step": "cyclo[CH(O)CHCHCHCHCH]* → cyclo[CCHCH(O)CHCHCH]* + H*", "face": "W(110)", "about": "Part of a network of reactions for the thermal atomic layer deposition of W on itself. The slab was cut from the crystal at rev-vdW-DF2's lattice (a = 3.172 Å), and is 6.7 Å thick, with its lowest 50% of atoms held. In rev-vdW-DF2's tests of this slab with Cl, CO and an adatom, a finer k-mesh than the energies' moved an energy of adsorption by up to 0.04 eV (2.1%), a wider cell (where the site was the same) by 0.010 eV (0.5%), and more held layers by 0.02 eV (0.8%), where the percentages are of those energies' mean size.", "method": "Plane-wave PAW DFT in our DFT code. rev-vdW-DF2 made the structures and vibrations, from starts that learned potentials proposed, and r²SCAN+rVV10, optB88-vdW and RPBE are single points on those structures. optB88-vdW is close kin to rev-vdW-DF2, so their agreement shows little, and RPBE has no dispersion, so it binds large fragments too weakly. A star marks what is adsorbed. Each fragment is alone in its cell on a clean face, where a film that grows is crowded and rough. Energies are electronic, with no zero-point energy unless they say so. The slab is W64, with its lowest 32 atoms held, in a cell of 1.14 nm² by 22.5 Å, with a dipole correction. Its k-mesh is 3×3 for structures and 3×3 for energies, which are extrapolated from a Gaussian smearing of 0.2 eV. Each energy had a search for lower electronic states. rev-vdW-DF2's also tested for a magnet, and the other methods have spin only where it found one. Wavenumbers are with the slab held still, so by the reduced mass the stretch of a bond to one of its atoms is too low, by up to about half where that atom is much the lighter. Reactants and products are each at their lowest found, and apart, from runs that aren't among those timed here. Atoms count as bonded within 1.22 times the sum of their covalent radii plus 0.1 Å, and hollows of different stacking aren't told apart.", "search": "The learned potential PET-MAD began 18 scans and 40 guesses with the bonds half made, and refined the lowest, which it also tried at 24 other places. Another learned potential climbed from 32 copies of the lowest tops. DFT tried 2 of the lowest paths, and a lower one may exist. Moves between sites and conformers are taken to be faster than the step. One calculator jumped between all these structures, which is the likely cause of any warning on its trajectory's energy.", "known_errors": ["Against 15 barriers of small molecules on Ru, Rh, Ir and NiAl, derived from measurements (three are those of functionals that match molecular beams, one of them RPBE), the mean absolute error was 0.41 eV (46% of the mean size) in rev-vdW-DF2, 0.50 (55%) in r²SCAN+rVV10, 0.35 (39%) in optB88-vdW and 0.16 (18%) in RPBE. On average rev-vdW-DF2 put the 7 from the gas 0.56 eV (77%) too low, the 5 splittings on the surface 0.29 eV (31%) too low and the 3 recombinations 0.28 eV (22%) too high. In rev-vdW-DF2, 29 differences between them of over 0.2 eV (0.87 on average) were 58% off, and 86% had the right sign. So rev-vdW-DF2 missed our pass mark (0.2 eV and 25%, with differences under 50% off and 85% right in sign). RPBE met it. Trends between faces are barely tested. No measured case had a halogen, a precursor or a large ligand, or was on Mo or a silicide.", "A random 162 steps were searched again on PET-MAD alone, about three times as hard and from another seed. In rev-vdW-DF2 its top was over 0.1 eV lower (about 14% of a typical barrier) in 24, and that much higher in 11. Only 10 of the lower ones were converged saddles that lead to the products, and those were at most 0.5 eV lower.", "As a test of the program alone, VASP made r²SCAN+rVV10 single points on the same structures for 1099 steps of smaller fragments without spin. Its barriers differed from our DFT code's by a mean 0.004 eV (0.6% of their mean size), and by at most 0.03."], "outcome": "The top is a saddle that was converged on DFT's forces, with a negative curvature along its mode. DFT relaxations from its two sides gave the structures before and after it. Those could stop at 0.05 eV/Å, so either may be a shelf and no true minimum.", "top_above_the_reactants_eV": {"rev-vdW-DF2": 0.62, "r²SCAN+rVV10": 0.64, "optB88-vdW": 0.7, "RPBE": 0.68, "range": "0.08 eV, 12% of their mean size (0.08 eV without RPBE)"}, "reaction_energy_eV": {"rev-vdW-DF2": -0.52, "r²SCAN+rVV10": -0.65, "optB88-vdW": -0.44, "RPBE": -0.48, "range": "0.21 eV, 40% of their mean size (0.21 eV without RPBE)", "signs": "agree"}, "rates": {"about": "By transition-state theory, at kT/h over the highest in free energy of the top and the two sides, with no tunnelling, diffusion or count of equivalent paths. Where two fragments meet, a constant is per site, and is to be multiplied by both coverages. The adsorbate's atoms vibrate harmonically on a rigid slab, with imaginary modes and those under 50 cm⁻¹ raised to that, which understates the entropy of what is loosely bound.", "°C": [200, 300, 400], "forward": {"rev-vdW-DF2_zero_point_change_to_the_top_eV": -0.16, "rev-vdW-DF2_prefactor_over_the_top_at_300_°C_per_s": "6.8e+12", "log10_rate_constant_per_s": {"rev-vdW-DF2": [7.9, 8.8, 9.5], "r²SCAN+rVV10": [7.7, 8.6, 9.3], "optB88-vdW": [7.1, 8.1, 8.9], "RPBE": [7.2, 8.3, 9.0], "range": [0.8, 0.7, 0.6], "range_without_RPBE": [0.8, 0.7, 0.6]}}, "backward": {"rev-vdW-DF2_zero_point_change_to_the_top_eV": -0.03, "rev-vdW-DF2_prefactor_over_the_top_at_300_°C_per_s": "1.2e+13", "log10_rate_constant_per_s": {"rev-vdW-DF2": [1.3, 3.4, 4.9], "r²SCAN+rVV10": [-0.4, 2.0, 3.7], "optB88-vdW": [1.2, 3.3, 4.8], "RPBE": [1.0, 3.1, 4.7], "range": [1.7, 1.4, 1.2], "range_without_RPBE": [1.7, 1.4, 1.2]}}}, "in_rev-vdW-DF2": {"apart": {"cyclo[CH(O)CHCHCHCHCH]*": "O to 2 W; C to 1 W (×3); C to 2 W (×2)", "H*": "H to 3 W", "cyclo[CCHCH(O)CHCHCH]*": "O to 2 W; C to 1 W (×2); C to 3 W; C to 2 W (×2)"}, "along_the_path": {"before": {"eV_against_the_top_on_the_structures_mesh": -0.62, "parting_C6–H7_Å": 1.11, "bonded": "O to 2 W; C to 1 W (×3); C to 2 W (×2)"}, "top": {"eV_against_the_top_on_the_structures_mesh": 0.0, "parting_C6–H7_Å": 1.57, "bonded": "O to 2 W; C to 1 W (×2); C to 3 W; H to 1 W; C to 2 W (×2)"}, "after": {"eV_against_the_top_on_the_structures_mesh": -1.06, "parting_C6–H7_Å": 3.08, "bonded": "O to 2 W; C to 1 W (×2); C to 3 W; H to 3 W; C to 2 W (×2)"}}, "at_the_top": {"bonds_to_the_slab_Å": {"O1–W(s)": [2.12, 2.12], "C4–W(s)": [2.19], "C6–W(s)": [2.2, 2.29, 2.53], "H7–W(s)": [1.84], "C8–W(s)": [2.25, 2.64], "C10–W(s)": [2.26], "C12–W(s)": [2.38, 2.61]}, "own_bonds_Å": {"O1–C2": 1.51, "C2–C4": 1.5, "C4–C6": 1.49, "C6–C8": 1.48, "C8–C10": 1.44, "C2–C12": 1.52, "C10–C12": 1.45}, "bader_charge_e": -2.0, "bader_charges_e": {"O1": -1.05, "C2": 0.39, "C4": -0.23, "C6": -0.48, "C8": -0.26, "C10": -0.16, "C12": -0.27}, "work_function_eV": {"clean": 5.02, "with_it": 4.3}, "d_band_centre_of_the_bonded_atoms_when_clean_eV": 0.0, "largest_move_of_a_slab_atom_Å": 0.18, "wavenumbers_cm-1": "1129i 153 162 223 294 346 369 402 445 472 492 522 551 591 635 686 752 774 799 813 849 898 948 965 1034 1090 1129 1206 1223 1242 1273 1324 1344 1603 2821 2923 2979 3010 3067", "structure_Å": "O1 0.00 0.00 1.69; C2 0.46 -1.18 2.51; H3 0.25 -0.87 3.55; C4 -0.25 -2.45 2.13; H5 -1.09 -2.75 2.76; C6 0.63 -3.54 1.61; H7 -0.34 -4.77 1.69; C8 2.06 -3.66 1.98; H9 2.48 -4.64 2.30; C10 2.71 -2.44 2.39; H11 3.71 -2.45 2.84; C12 1.94 -1.22 2.21; H13 2.47 -0.32 2.54; W(s) -1.38 0.19 0.10; W(s) 1.40 0.21 0.10; W(s) -0.53 -2.45 -0.04; W(s) 0.40 -5.04 0.02; W(s) 2.34 -2.37 0.16; W(s) 3.23 -4.99 0.03"}}, "run_times": ["a search for a fragment's poses with the learned potential PET-MAD (77 atoms): 317 s on 16 vCPUs (AMD EPYC).", "a search for a step's saddles with the learned potential PET-MAD (77 atoms): 713 s on 16 vCPUs (Intel Xeon).", "rev-vdW-DF2 search for a saddle and its ends in our DFT code, with the learned potential PET-MAD choosing the steps (77 atoms): 1,238 s on 16 vCPUs (AMD EPYC).", "rev-vdW-DF2 relaxation of a slab in our DFT code (64 atoms): 78 s on 16 vCPUs (Intel Xeon).", "rev-vdW-DF2 single point on a slab in our DFT code, with a search for lower electronic states, 3 runs (64 to 77 atoms): 35 to 851 s each on 16 vCPUs (AMD EPYC, Intel Xeon).", "r²SCAN+rVV10 single point on a slab in our DFT code, with a search for lower electronic states, 2 runs (64 to 77 atoms): 162 to 196 s each on 16 vCPUs (AMD EPYC, Intel Xeon).", "optB88-vdW single point on a slab in our DFT code, with a search for lower electronic states, 2 runs (64 to 77 atoms): 59 to 75 s each on 16 vCPUs (AMD EPYC).", "RPBE single point on a slab in our DFT code, with a search for lower electronic states, 2 runs (64 to 77 atoms): 36 to 44 s each on 16 vCPUs (AMD EPYC).", "searches for saddles and their ends with a learned potential, and not DFT (77 atoms): 11 s on one shared H100.", "rev-vdW-DF2 force constants of an adsorbate by finite differences in our DFT code, 3 runs (77 atoms): 774 to 2,110 s each on 16 vCPUs (AMD EPYC, Intel Xeon)."]}